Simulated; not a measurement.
{"formula": "Mn2TiF8", "space_group": "C2/m", "property": "band gap and magnetic moments under pressure", "method": {"name": "r²SCAN+U (U = 1.7 eV on Mn and 1.4 eV on Ti), from cells of slightly less and more volume with the shape and atoms relaxed, at 0 K", "program": "dft", "known_error": "In our tests of r²SCAN on nine mostly stiff crystals without moments, the gap's dE/d ln V was on average 1.0 eV from the measured one and its dE/dP 7 meV per GPa, though a soft crystal's error per GPa can be many times that, and those tests say nothing of a magnet's slopes."}, "notes": ["The remaining notes are on the crystal's structure and ground state.", "In our tests on five chlorides and bromides, the gap in r²SCAN with a U was up to 1.5 eV too narrow. We have tested no fluoride, whose gap may be several eV too narrow.", "r²SCAN+U can choose the wrong magnetic order, or give one to a crystal that really has none."], "caution": "Some of these results are doubtful; see the notes after them.", "values": {"gap_slope_with_pressure_meV_per_GPa": null, "gap_slope_with_log_volume_eV": null, "least_direct_gap_slope_with_log_volume_eV": 2.66, "log_moment_slope_with_log_volume": 0.03, "hydrostatic_bulk_modulus_GPa": 56.7}, "structure": {"cell": {"a": 9.044, "b": 6.912, "c": 4.392, "beta": 104.69}, "sites": [["Mn", "4i", 0.3549, 0, 0.666], ["Ti", "2a", 0, 0, 0], ["F", "4i", 0.137, 0, 0.751], ["F", "4i", 0.4063, 0, 0.214], ["F", "8j", 0.1225, 0.1927, 0.247]], "relaxed_in": "r²SCAN+U (U = 1.7 eV on Mn and 1.4 eV on Ti)", "starting_structure": "a calculated one from the Alexandria database"}, "ground_state": {"method": "r²SCAN+U", "program": "dft", "energy_above_hull_meV_per_atom": 42, "band_gap_eV": 2.54, "magnetic_order": "antiferromagnetic"}, "notes_on_the_results": {"notes": ["With 2% less and more volume (steps of 0.02 in ln V), and the shape and atoms relaxed, in the same magnetic order, the pressure changes by +1.39 and −0.87 GPa, which is a bulk modulus of 56.7 GPa. Each 1% of volume changes a by 0.39%, b by 0.22% and c by 0.12%, and the angles too.", "The r²SCAN+U gap changes by −61 meV when squeezed and by +47 meV when stretched. Those make no single slope, as the bottom of the conduction bands moves to another k-point when stretched. The squeezed side alone gives a dE/d ln V of 3.05 eV and the stretched side 2.33, and neither counts as a result.", "The least direct gap changes by −55 meV when squeezed and by +51 meV when stretched, so its dE/d ln V is 2.66 eV and its dE/dP is −46.9 meV per GPa.", "The integral of the spin density's size, which is 0.90 μB per atom, changes by −0.08% when squeezed and by +0.06% when stretched, so d ln m/d ln V is 0.03."]}, "run_times": {"this_property": ["r²SCAN+U relaxation in a fixed cell, 9 runs (22 atoms, 144 k-points, spin-polarised): from 24 s (3 steps) to 2.4 min (5 steps) on 16 vCPUs, summing to 9.9 min.", "r²SCAN+U single point with band energies, 3 runs (22 atoms, 144 k-points, spin-polarised): from 34 s to 60 s (both of those: bands at 57 k-points) on 16 vCPUs (Intel Xeon), summing to 2.2 min.", "Together these used 3.2 vCPU-hours."]}}